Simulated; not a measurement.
{"formula": "Fe2CuAl2", "space_group": "R-3m", "property": "electric field gradients and quadrupole couplings", "method": {"name": "r²SCAN", "program": "dft", "known_error": "In our tests on 74 crystals, none a known magnet or with a U, 83 quadrupole couplings lay typically 10% from the measured ones, but small ones can be far off, and in four salts with nearly degenerate d orbitals Fe's Mössbauer splittings were mostly 1.6 to 3 times too large."}, "notes": ["The gradients are for atoms at rest. Vzz is the tensor's principal value of largest size. A coupling is the size of eQVzz/h, for the isotope's tabulated quadrupole moment Q (Stone, IAEA, INDC(NDS)-0833, 2021).", "The gradients are those of the magnetic state, whose order, uneven filling of the orbitals or slight distortion can give a site a gradient or an asymmetry that the structure's symmetry forbids. Where it makes a site's atoms differ, the largest is given. An NQR line leaves out the hyperfine field of that order, which would split it.", "The remaining notes are on the crystal's structure and ground state.", "r²SCAN puts the magnetic metals Cr, Fe and Co too low in energy beside many of their compounds, so one that has been made can seem unstable, most of all where that element is among its competing phases.", "r²SCAN can give a metal moments that are too large, or that the real one lacks, and can choose the wrong order."], "caution": "Some of these results are doubtful; see the notes after them.", "values": {"sites": {"Fe": {"Vzz_1e21_V_per_m2": 1.65, "asymmetry": 0.0}, "Cu": {"Vzz_1e21_V_per_m2": -4.42, "asymmetry": 0.0, "Vzz_axis": "along c (towards a neighbouring Fe)", "isotope": "63Cu", "quadrupole_coupling_size_MHz": 23.5, "highest_NQR_line_MHz": 11.8}, "Al": {"Vzz_1e21_V_per_m2": 0.48, "asymmetry": 0.0, "isotope": "27Al", "quadrupole_coupling_size_MHz": 1.71, "highest_NQR_line_MHz": 0.512}}}, "structure": {"cell": {"a": 4.086, "c": 13.001}, "sites": [["Fe", "6c", 0, 0, 0.193], ["Cu", "3a", 0, 0, 0], ["Al", "6c", 0, 0, 0.3977]], "relaxed_in": "r²SCAN", "starting_structure": "a calculated one from the Alexandria database"}, "ground_state": {"method": "r²SCAN", "program": "dft", "energy_above_hull_meV_per_atom": 43, "magnetic_order": "antiferromagnetic"}, "notes_on_the_results": {"notes": ["By Löwdin's projections, Cu's d orbitals hold 9.70 electrons, and dxy + dx²−y² − (dxz + dyz)/2 − dz² is −0.02, with z along the axis of Vzz. These counts move charge from anions to cations, so they compare only between sites with like neighbours, and to about 0.03 electron. A positive imbalance makes Vzz more positive, but uneven p orbitals, which aren't counted, often outweigh it.", "At Fe and Al, a coarser mesh of k-points may change the gradient by up to a quarter, or by 0.04 × 10²¹ V/m² where it is small."]}, "run_times": {"this_property": ["r²SCAN single point with electric field gradients, 2 runs (10 atoms, spin-polarised): 20 s (1,728 k-points) and 33 s (3,200 k-points) on 16 vCPUs (AMD EPYC).", "r²SCAN single point (10 atoms, 722 k-points, spin-polarised): 14 s on 16 vCPUs (AMD EPYC).", "Together these used 18 vCPU-minutes."]}}